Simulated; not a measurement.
{"formula": "Ag2Ga2Te3Se", "space_group": "C2", "property": "Pockels effect", "method": {"name": "r²SCAN perturbation theory for χ⁽²⁾, the Raman tensors and the Born charges, and r²SCAN+rVV10 finite displacements for the vibrations at Γ, in a clamped cell at 0 K and at low optical frequency", "program": "The DFT code, with our own scripts for combining those by Veithen, Gonze and Ghosez's formula", "known_error": "In our tests on three crystals whose gaps in r²SCAN are under 1.5 eV, CdSe's r was 0.9 times the measured one, GaAs's 1.4 times, and CuCl's had the wrong sign."}, "notes": ["r is in Voigt's notation, with x along a, y along b and z normal to both. Symmetry gives the entries that aren't listed, and all change sign in the inverted crystal.", "Each largest value is over all polarisations of the light and directions of the field. The field's sense, which isn't given, is the one that makes r positive, and its parts' signs follow that.", "A field E changes the refractive index n by −n³rE/2.", "The electrons' and the ions' parts are given for the six largest entries only.", "The values leave out spin–orbit coupling.", "The remaining notes are on the crystal's structure and ground state.", "r²SCAN+rVV10 puts Cu's and Ag's filled d levels too high, so such a compound's gap is typically 0.6 to 1.1 eV too narrow, and can close.", "With spin–orbit coupling a gap in r²SCAN+rVV10 is usually too narrow, so it needn't be nearer the real one than the gap without."], "structure": {"cell": {"a": 13.197, "b": 6.291, "c": 6.198, "beta": 117.02}, "sites": [["Ag", "4c", 0.1179, 0, 0.857], ["Ga", "4c", 0.1218, 0.4778, 0.3822], ["Te", "2a", 0, 0.7118, 0], ["Te", "4c", 0.2499, 0.7345, 0.7341], ["Se", "2b", 0, 0.2663, 0.5]], "relaxed_in": "r²SCAN+rVV10", "starting_structure": "a calculated one from the Open Quantum Materials Database"}, "values": {"largest_r_pm_per_V": 8.07, "largest_n3r_pm_per_V": 234, "largest_n3r_over_the_permittivity_along_the_field_pm_per_V": 19.8, "of_the_largest_r": {"light_polarised": "at θ = 42° from z and φ = 63° from x", "field": "at θ = 40° from z and φ = 67° from x", "electrons_part_pm_per_V": 7.43, "ions_part_pm_per_V": 0.65, "clamped_permittivity_along_the_field": 11.8, "vibrations_that_give_most": [{"frequency_cm-1": 199, "part_pm_per_V": -0.35, "kinetic_energy": "57% on Ga and 43% on Te"}, {"frequency_cm-1": 157, "part_pm_per_V": 0.27, "kinetic_energy": "46% on Se, 40% on Te and 11% on Ag"}, {"frequency_cm-1": 140, "part_pm_per_V": 0.21, "kinetic_energy": "60% on Te and 40% on Ag"}]}, "r_pm_per_V": {"r32": -5.29, "r43": -5.19, "r12": 4.66, "r63": -4.51, "r61": 4.26, "r52": -4.24, "r41": -4.02, "r22": -0.89}, "electrons_parts_pm_per_V": {"r32": -4.79, "r43": -4.83, "r12": 4.12, "r63": -3.91, "r61": 4.16, "r52": -3.9}, "ions_parts_pm_per_V": {"r32": -0.5, "r43": -0.36, "r12": 0.54, "r63": -0.6, "r61": 0.1, "r52": -0.34}, "refractive_indices_for_light_polarised": {"along b": 3.062, "at θ = 23° from z and φ = 180° from x": 3.069, "at θ = 67° from z and φ = 0° from x": 3.082}}, "ground_state": {"method": "r²SCAN+rVV10", "program": "dft", "energy_above_hull_meV_per_atom": 9, "magnetic_order": "none"}, "notes_on_the_results": {"notes": ["The electrons' response keeps r²SCAN's own gap, which is about 0.8 eV on its k-mesh, though a mesh can miss the band edges. The cell is clamped, as above its acoustic resonances, so the part that a piezoelectric strain adds is left out.", "The product n³r is largest for about the same light and field as r.", "The ratio of n³r to the clamped permittivity along the field is largest for about the same light and field as r."]}, "run_times": {"this_property": ["r²SCAN DFPT Raman tensors and χ⁽²⁾ with their ground state (8 atoms, 4×4×4 k-mesh, 7×7×7 k-mesh for the density and further k-points of its own for the field's response): 47 min on 16 vCPUs (AMD EPYC).", "r²SCAN+rVV10 finite-difference Γ-point phonons with their ground state (8 atoms, 180 k-points): 3.3 min on 16 vCPUs (AMD EPYC).", "r²SCAN DFPT permittivity and Born charges with their ground state (8 atoms, 180 k-points, further k-points of its own for the field's response): 3.7 min on 16 vCPUs (AMD EPYC).", "Together these used 14 vCPU-hours."]}}